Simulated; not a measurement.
{"formula": "Ca2TiNbO6", "space_group": "P2_1/m", "property": "surface energy and work function", "of": {"face": "(1 2 -1)", "termination": "4 O, with O at 0.67 Å beneath it as cut"}, "method": {"name": "r²SCAN on a slab", "program": "dft", "known_error": "In our r²SCAN tests, work functions were 0.2 eV too low on average and up to 0.7 (37 faces of 16 crystals), and five elements' mean surface energies within 21% of measurement; compounds' are untested."}, "notes": ["The slab was started in the crystal's magnetic order, and no other was tried at the face.", "The surface stress is rough: in our test on one face of a metal, it went from 0.8 to 1.9 N/m with the mesh and the thickness.", "The cut breaks 14.1 Ca–O (2.37 to 2.71 Å), 4.7 Nb–O (2.00 to 2.01 Å) and 4.7 Ti–O (1.99 Å) bonds per nm², for the two new faces together.", "The slab's atoms weren't shaken in DFT, so any distortion that orders the orbitals at the face may have been missed. In our tests with a U on six faces whose ions have a choice of orbitals, shaking lowered two surface energies, by 12 and 23%.", "The slab is bare and stoichiometric. A learned potential (PET-OMat) chose its cut and starting positions, from which r²SCAN relaxed it. A reconstruction may have been missed, and no other thickness was tried."], "caution": "Some of these results are doubtful; see the notes after them.", "structure": {"cell": {"a": 5.43, "b": 7.772, "c": 5.55, "beta": 90.06}, "sites": [["Ca", "2e", 0.0097, 0.25, 0.4465], ["Ca", "2e", 0.4925, 0.25, 0.9587], ["Ti", "2a", 0, 0, 0], ["Nb", "2d", 0.5, 0, 0.5], ["O", "2e", 0.5828, 0.25, 0.523], ["O", "2e", 0.9203, 0.25, 0.0224], ["O", "4f", 0.2028, 0.0418, 0.7066], ["O", "4f", 0.295, 0.0429, 0.2054]], "relaxed_in": "r²SCAN", "starting_structure": "a calculated one from the Open Quantum Materials Database", "slab": {"atoms": 80, "thickness_A": 11.0, "surface_cell": {"a": 7.76, "b": 10.99, "gamma": 89.1}}}, "values": {"surface_energy_J_per_m2": 1.29, "work_function_eV": 3.16, "tensile_surface_stress_averaged_over_directions_N_per_m": 0.6, "outer_atoms_move_out_from_slab_middle_A": {"O": {"least": -0.28, "greatest": -0.16}}}, "ground_state": {"method": "r²SCAN", "program": "dft", "energy_above_hull_meV_per_atom": 18, "magnetic_order": "none"}, "notes_on_the_results": {"notes": ["In r²SCAN+U (U = 1.4 eV on Ti) the crystal has a gap of 0.43 eV. Here it's relaxed and cut without the U, which our slabs keep only for closed shells, or for magnets with a clear gap. The slab's d or f electrons may still have settled in other orbitals than the crystal's, which isn't checked directly."]}, "run_times": {"this_property": ["The learned potential PET-OMat, first guess at the structure, which DFT may not use (20 atoms): 9 s on 4 vCPUs (Intel Xeon).", "The learned potential PET-OMat, screening and relaxations of candidate slabs, 4 runs (at most 96 atoms): from 77 s (1 face) to 4.7 min (13 faces) on 16 vCPUs, summing to 11 min.", "r²SCAN relaxation in a fixed cell, 3 runs (spin-polarised, cell with vacuum, 7 steps): from 2.8 min (40 atoms, 35 k-points) to 6.8 min (40 atoms, 49 k-points) on 16 vCPUs (AMD EPYC), summing to 15 min.", "r²SCAN single point, 9 runs (spin-polarised): from 58 s (20 atoms, 900 k-points) to 5.9 min (40 atoms, 100 k-points, cell with vacuum) on 16 vCPUs, summing to 23 min.", "Together these used 13 vCPU-hours.", "These runs were for 3 cuts of its faces together."]}}